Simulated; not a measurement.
{"formula": "Sr3CoRhO6", "space_group": "C2/c", "property": "electric field gradients and quadrupole couplings", "method": {"name": "r²SCAN+U (U = 2.3 eV on Co)", "program": "dft", "known_error": "In our tests on 74 crystals, none a known magnet or with a U, 83 quadrupole couplings lay typically 10% from the measured ones, but small ones can be far off, and in four salts with nearly degenerate d orbitals Fe's Mössbauer splittings were mostly 1.6 to 3 times too large."}, "notes": ["The gradients are for atoms at rest. Vzz is the tensor's principal value of largest size. A coupling is the size of eQVzz/h, for the isotope's tabulated quadrupole moment Q (Stone, IAEA, INDC(NDS)-0833, 2021). A site's number counts its element's sites in the structure's order.", "The gradients are those of the magnetic state, whose order, uneven filling of the orbitals or slight distortion can give a site a gradient or an asymmetry that the structure's symmetry forbids. Where it makes a site's atoms differ, the largest is given. An NQR line leaves out the hyperfine field of that order, which would split it.", "The remaining notes are on the crystal's structure and ground state.", "r²SCAN+U can choose the wrong magnetic order, or give one to a crystal that really has none.", "With a U, an order of the d orbitals can distort a crystal far more than it really does."], "caution": "Some of these results are doubtful; see the notes after them.", "values": {"sites": {"Sr1": {"Vzz_1e21_V_per_m2": 4.03, "asymmetry": 0.68, "isotope": "87Sr", "quadrupole_coupling_size_MHz": 29.7, "highest_NQR_line_MHz": 4.77}, "Sr2": {"Vzz_1e21_V_per_m2": 4.49, "asymmetry": 0.12, "isotope": "87Sr", "quadrupole_coupling_size_MHz": 33.1, "highest_NQR_line_MHz": 5.51}, "Co": {"Vzz_1e21_V_per_m2": -3.93, "asymmetry": 0.28, "Vzz_axis": "at 51° to its shortest bond (to O)", "isotope": "59Co", "quadrupole_coupling_size_MHz": 39.9, "highest_NQR_line_MHz": 8.49}, "Rh": {"Vzz_1e21_V_per_m2": -17.8, "asymmetry": 0.37}, "O1": {"Vzz_1e21_V_per_m2": 6.78, "asymmetry": 0.72, "isotope": "17O", "quadrupole_coupling_size_MHz": 4.2, "highest_NQR_line_MHz": 1.16}, "O2": {"Vzz_1e21_V_per_m2": 6.73, "asymmetry": 0.93, "isotope": "17O", "quadrupole_coupling_size_MHz": 4.17, "highest_NQR_line_MHz": 1.11}, "O3": {"Vzz_1e21_V_per_m2": 6.66, "asymmetry": 0.9, "isotope": "17O", "quadrupole_coupling_size_MHz": 4.12, "highest_NQR_line_MHz": 1.11}}}, "structure": {"cell": {"a": 9.311, "b": 9.628, "c": 6.588, "beta": 93.9}, "sites": [["Sr", "4e", 0, 0.1147, 0.25], ["Sr", "8f", 0.1829, 0.4318, 0.3819], ["Co", "4e", 0, 0.7439, 0.25], ["Rh", "4c", 0.25, 0.25, 0], ["O", "8f", 0.0572, 0.3463, 0.0296], ["O", "8f", 0.1275, 0.0885, 0.908], ["O", "8f", 0.2295, 0.3169, 0.714]], "relaxed_in": "r²SCAN+U (U = 2.3 eV on Co)", "starting_structure": "a guess, made by putting other elements into another crystal's structure, and relaxing or resizing it with learned potentials"}, "ground_state": {"method": "r²SCAN+U", "program": "dft", "energy_above_hull_meV_per_atom": 0, "magnetic_order": "ferromagnetic", "kind_of_order_is_decided_in_this_method": false}, "notes_on_the_results": {"notes": ["By Löwdin's projections, Co's d orbitals hold 7.21 electrons, and dxy + dx²−y² − (dxz + dyz)/2 − dz² is −0.07, with z along the axis of Vzz. These counts move charge from anions to cations, so they compare only between sites with like neighbours, and to about 0.03 electron. A positive imbalance makes Vzz more positive, but uneven p orbitals, which aren't counted, often outweigh it.", "Where the asymmetry is near 1, Vzz's sign and axis say little.", "The remaining notes are on the crystal's structure and ground state.", "The crystal's relaxation began in space group R-3c with 22 atoms in the primitive cell, and didn't keep that symmetry.", "The magnetic order is undecided, since the lowest states are too close to rank with confidence.", "The electrons with a U may settle in several states, and this is the lowest that a search found in this cell.", "The crystal has moments on Rh, which has no U, and in our tests on such compounds the gap in r²SCAN+U was typically a third of HSE06's.", "The ground state leaves out spin–orbit coupling, which is strong on Rh, and can change or remove the moments, and with them the order and any gap."]}, "run_times": {"this_property": ["r²SCAN+U single point with electric field gradients (22 atoms, 384 k-points, spin-polarised): 1.7 min on 16 vCPUs (AMD EPYC).", "r²SCAN+U single point (22 atoms, 384 k-points, spin-polarised): 2.4 min on 16 vCPUs (AMD EPYC).", "Together these used 65 vCPU-minutes."]}}